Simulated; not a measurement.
{"material": "amorphous SiO₂/largely crystalline HfO₂ with an oxide layer of 50% In and 50% La, at 10.9×10¹⁴ cations/cm²", "family": "thinner and thicker dipole layers between amorphous silica and largely crystalline hafnia", "design": {"dopant": "In", "codopant": "La", "share": 50, "cations": 12}, "added_cations_1e14_per_cm2": {"In": 5.44, "La": 5.44}, "method": "Learned potentials made this structure. NEP89 quenched the two films, and PET-MAD relaxed them, and then, with every mass set to 25 u, melted the middle of the stack at 5000 K, held it at 3200 K for 4.5 ps, cooled it to 1400 K in 9 ps and then to 100 K, and relaxed it. r²SCAN at 500 eV (PAW, Γ point, dipole correction) then relaxed it for up to 12 steps, towards 0.12 eV/Å. Atoms tagged 0 stayed where the potentials put them, and those tagged 2 moved as one body. The undoped stacks' and crystalline oxides' values were calculated beforehand in the DFT code, with the same PAW files. A threshold shift is the vacuum step of a blank, which is the same stack with a layer of HfO₂, less this stack's. The blank's layer has as many cations as this one. What HSE06 adds to the blank is taken from a blank with eight. No cell was tested for whether bonds still join the silica to the hafnia.", "check_against_measurements": "At this dose the method failed its check. With La, Al and Y, mean shifts from the blank were 0.37 V off, where predicting no shift gives 0.29, though the three came out in the measured order. From the stack with no layer, which wasn't the check's zero, they were 0.20 V off. The measured values were interpolated or scaled from other doses, and the other elements and quantities are unchecked at this one. No measured shift was compared for In. Measured with La alone, in other stacks: −55 mV for each 10¹⁴/cm² (Suarez-Segovia et al., IEEE Electron Device Letters), and −0.35 V from a cap of unknown dose (Sato et al., VLSI Symposium 2008).", "limits": "There is no silicon channel, gate metal or fixed charge, and the layer was put at the interface by hand. The potentials have no explicit long-range electrostatics. PET-MAD's energies favour large dipoles more than r²SCAN's do, so it probably exaggerates differences between layers. The slab's free faces can set its gap. The melt's height is fixed by an assumed volume for each oxide, which the added thickness mostly repeats.", "note": "This is one small glass. Its step scatters from glass to glass by 0.6 to 1.2 V, depending on the layer, so only the mean of many is a prediction. A state's shares are as the DFT code divides it among the atoms, and another division would give other shares.", "zero_of_the_shifts": "The blank only adds HfO₂ to HfO₂, which should shift nothing, yet its vacuum step lies 0.41 ± 0.05 V from that of the stack with no layer, for an unknown cause. So the zero of these shifts is unsure by about that much, and those from the blank were mostly more negative than the measured ones.", "threshold_shift_of_all_cells_V": {"mean": -0.712, "standard_error": 0.066, "cells": 126, "mean_from_the_stack_with_no_layer": -0.309}, "r2SCAN": {"vacuum_step_hafnia_less_silica_eV": -0.974, "slab_gap_eV": 3.516, "highest_filled_state_shares": {"O": 0.95, "Si": 0.0, "Hf": 0.04, "In": 0.0, "La": 0.0}, "lowest_empty_state_shares": {"O": 0.58, "Si": 0.04, "Hf": 0.04, "In": 0.28, "La": 0.06}, "threshold_shift_V": -1.009, "largest_force_left_eV_per_angstrom": 0.103, "dopants": {"In": {"effective_coordination_number": 4.57, "oxygen_bond_angstrom": 2.113, "share_of_its_oxygens_on_Si": 0.48, "share_of_its_oxygens_on_Hf": 0.48}, "La": {"effective_coordination_number": 5.88, "oxygen_bond_angstrom": 2.457, "share_of_its_oxygens_on_Si": 0.42, "share_of_its_oxygens_on_Hf": 0.48}}, "Si_O_Si_bridges": 39, "oxygens_on_one_Si": 18, "O_O_bonds": 0}, "structure_from_the_learned_potentials": {"cell_angstrom": [10.5, 10.5, 31.0], "elements": "O Si O O O O O O O O O O O Si Si Si O O Si Si O O O O Si Si O Si Si O Si O Si O O O O Si O Si Si O O O Si O O O O O Si O O O O O O O Si O Si O Si O O Si Si Si Si O O O Hf O O Hf Hf O O O O O O O O O O O O Hf O O O Hf O Hf O O O O O O Hf O Hf O O Hf Hf Hf O O Hf O O O Hf Hf O O O O Hf O Hf Hf O Hf O Hf O Hf O O Hf Hf O O O Hf O O O Hf O In In O O O La O O O O La La La La O O In In O O La O O In O In O O O", "tags": "011001110001000011001101111100011001001110000010100101100001111000110011111211222221112122211112112122211122112122221122112121221122211222111212111111111111111111111111111111", "positions_angstrom": [[9.02, 7.674, 6.306], [9.93, 5.635, 13.881], [3.07, 6.442, 10.985], [6.569, 7.898, 8.916], [5.704, 0.952, 7.958], [10.451, 2.88, 17.98], [6.154, 8.648, 12.614], [2.68, 1.952, 9.548], [7.184, 9.766, 6.368], [5.627, 4.313, 5.74], [6.888, 3.154, 7.625], [1.16, 2.926, 11.395], [9.786, 10.264, 6.266], [10.114, 6.482, 6.644], [3.222, 9.884, 6.586], [6.782, 3.162, 5.996], [8.697, 5.414, 14.895], [4.499, 5.518, 13.038], [4.653, 4.762, 7.006], [9.652, 3.538, 6.281], [5.62, 5.923, 10.646], [9.708, 4.43, 10.376], [3.261, 10.345, 8.138], [5.916, 2.666, 10.002], [4.24, 5.431, 11.448], [1.862, 6.214, 9.926], [2.081, 10.226, 10.659], [9.904, 7.556, 11.544], [9.175, 4.836, 8.903], [6.327, 1.685, 5.506], [5.993, 0.391, 6.434], [7.17, 10.001, 10.445], [3.213, 10.389, 11.867], [0.166, 2.249, 6.139], [3.303, 5.57, 6.581], [0.573, 6.802, 10.713], [5.41, 5.811, 7.972], [2.508, 6.942, 6.998], [4.63, 10.194, 11.069], [6.357, 8.559, 16.734], [7.778, 8.785, 9.594], [2.224, 7.022, 8.591], [3.272, 8.268, 6.506], [9.987, 6.098, 8.236], [8.67, 9.215, 6.797], [1.891, 0.118, 5.965], [8.628, 7.858, 10.612], [4.352, 3.371, 7.842], [6.398, 0.735, 12.703], [10.084, 5.055, 5.834], [0.534, 0.724, 6.668], [10.405, 4.331, 13.043], [1.067, 7.062, 6.287], [3.316, 1.064, 12.983], [6.974, 3.968, 13.18], [8.748, 9.251, 8.418], [8.274, 3.358, 5.425], [9.363, 3.619, 7.864], [5.638, 2.512, 8.431], [8.888, 3.667, 19.943], [6.124, 9.996, 11.688], [3.655, 3.89, 11.232], [10.139, 3.472, 11.643], [4.597, 10.316, 5.866], [0.81, 0.624, 8.298], [6.348, 6.304, 9.172], [2.358, 3.294, 10.37], [0.025, 2.084, 16.478], [2.168, 0.381, 9.188], [7.698, 5.417, 9.167], [10.493, 8.788, 12.378], [1.858, 4.623, 9.536], [1.864, 6.899, 16.635], [5.363, 8.88, 19.947], [3.724, 3.028, 18.136], [1.939, 0.749, 25.143], [1.951, 10.28, 21.436], [3.736, 6.147, 21.789], [3.688, 7.148, 25.574], [3.688, 9.955, 25.515], [7.187, 9.957, 25.523], [7.19, 1.898, 25.573], [3.689, 4.706, 25.52], [9.191, 2.364, 15.652], [0.528, 5.593, 17.619], [5.318, 6.299, 19.776], [8.928, 4.752, 23.567], [6.681, 7.516, 17.922], [8.937, 7.474, 23.759], [8.938, 0.752, 25.145], [5.437, 10.0, 23.561], [1.964, 1.153, 19.693], [8.714, 9.018, 19.589], [5.414, 10.242, 21.432], [0.138, 8.902, 21.813], [1.939, 6.0, 25.147], [0.126, 6.017, 21.585], [8.683, 6.235, 19.576], [8.927, 10.001, 23.561], [2.997, 5.209, 16.269], [7.186, 4.708, 25.528], [5.437, 4.752, 23.566], [5.44, 0.751, 25.146], [5.479, 1.201, 19.883], [5.429, 5.027, 21.46], [3.674, 8.844, 21.916], [3.688, 1.896, 25.573], [0.189, 3.337, 24.047], [0.151, 2.336, 20.192], [1.934, 5.002, 21.462], [1.936, 4.748, 23.564], [7.246, 8.836, 21.78], [3.69, 8.586, 24.044], [1.939, 2.222, 23.755], [5.439, 7.473, 23.761], [1.936, 9.997, 23.56], [3.7, 7.55, 20.232], [8.882, 5.044, 21.465], [0.186, 9.956, 25.512], [0.189, 7.148, 25.573], [5.603, 3.71, 19.886], [3.673, 0.876, 21.606], [0.189, 8.585, 24.043], [0.189, 0.872, 21.579], [7.188, 3.342, 24.05], [8.927, 10.185, 21.383], [7.19, 7.15, 25.575], [3.689, 3.337, 24.047], [0.153, 3.522, 21.886], [7.186, 2.299, 20.348], [0.19, 1.897, 25.572], [8.937, 6.002, 25.15], [5.441, 2.224, 23.761], [7.149, 6.17, 21.576], [7.052, 7.596, 19.99], [5.44, 6.001, 25.151], [8.939, 2.225, 23.759], [0.187, 4.706, 25.518], [5.334, 3.569, 15.46], [3.739, 2.382, 20.103], [3.703, 3.595, 21.79], [1.938, 7.471, 23.757], [1.808, 3.669, 19.903], [7.188, 8.591, 24.047], [5.018, 9.557, 16.756], [7.024, 2.487, 11.717], [7.551, 3.538, 15.173], [9.224, 6.568, 12.688], [7.192, 3.595, 21.93], [2.455, 8.542, 15.462], [5.208, 4.889, 17.632], [2.2, 9.05, 19.843], [7.4, 4.214, 17.214], [9.058, 2.327, 11.776], [8.877, 1.158, 19.816], [6.722, 6.409, 13.414], [2.608, 9.902, 17.696], [0.226, 7.518, 19.779], [3.498, 3.542, 14.339], [3.106, 9.013, 12.782], [0.25, 0.513, 16.906], [9.152, 4.761, 18.042], [1.901, 3.9, 17.671], [2.152, 6.271, 19.916], [0.531, 8.387, 17.503], [4.788, 9.628, 14.412], [1.459, 2.68, 15.903], [7.651, 9.538, 16.499], [1.43, 8.305, 13.693], [0.705, 6.462, 14.537], [9.321, 9.664, 17.584], [6.069, 7.718, 15.315], [7.196, 0.872, 21.748], [3.19, 7.575, 17.936]]}, "structure_after_r2SCAN": {"cell_angstrom": [10.5, 10.5, 31.0], "elements": "O Si O O O O O O O O O O O Si Si Si O O Si Si O O O O Si Si O Si Si O Si O Si O O O O Si O Si Si O O O Si O O O O O Si O O O O O O O Si O Si O Si O O Si Si Si Si O O O Hf O O Hf Hf O O O O O O O O O O O O Hf O O O Hf O Hf O O O O O O Hf O Hf O O Hf Hf Hf O O Hf O O O Hf Hf O O O O Hf O Hf Hf O Hf O Hf O Hf O O Hf Hf O O O Hf O O O Hf O In In O O O La O O O O La La La La O O In In O O La O O In O In O O O", "tags": "011001110001000011001101111100011001001110000010100101100001111000110011111211222221112122211112112122211122112122221122112121221122211222111212111111111111111111111111111111", "positions_angstrom": [[9.02, 7.674, 6.306], [9.878, 5.43, 13.791], [3.041, 6.377, 10.965], [6.569, 7.898, 8.916], [5.704, 0.952, 7.958], [10.357, 2.356, 17.466], [6.129, 8.562, 12.454], [2.715, 1.926, 9.501], [7.184, 9.766, 6.368], [5.627, 4.313, 5.74], [6.888, 3.154, 7.625], [1.183, 2.869, 11.316], [9.786, 10.264, 6.266], [10.114, 6.482, 6.644], [3.222, 9.884, 6.586], [6.782, 3.162, 5.996], [8.689, 5.152, 14.836], [4.518, 5.408, 12.965], [4.653, 4.762, 7.006], [9.652, 3.538, 6.281], [5.603, 5.901, 10.612], [9.696, 4.382, 10.358], [3.261, 10.345, 8.138], [5.87, 2.665, 9.992], [4.228, 5.378, 11.398], [1.844, 6.18, 9.897], [2.029, 10.182, 10.618], [9.858, 7.461, 11.513], [9.175, 4.836, 8.903], [6.327, 1.685, 5.506], [5.993, 0.391, 6.434], [7.177, 10.018, 10.395], [3.191, 10.267, 11.78], [0.166, 2.249, 6.139], [3.303, 5.57, 6.581], [0.549, 6.748, 10.68], [5.41, 5.811, 7.972], [2.508, 6.942, 6.998], [4.603, 10.136, 10.97], [6.298, 8.138, 16.509], [7.78, 8.773, 9.584], [2.224, 7.022, 8.591], [3.272, 8.268, 6.506], [9.987, 6.098, 8.236], [8.67, 9.215, 6.797], [1.891, 0.118, 5.965], [8.585, 7.802, 10.595], [4.352, 3.371, 7.842], [6.366, 0.671, 12.628], [10.084, 5.055, 5.834], [0.534, 0.724, 6.668], [10.329, 4.118, 12.967], [1.067, 7.062, 6.287], [3.273, 0.953, 12.874], [7.09, 3.874, 12.901], [8.748, 9.251, 8.418], [8.274, 3.358, 5.425], [9.363, 3.619, 7.864], [5.638, 2.512, 8.431], [8.78, 2.956, 19.441], [6.093, 9.944, 11.604], [3.64, 3.846, 11.151], [10.132, 3.328, 11.544], [4.597, 10.316, 5.866], [0.81, 0.624, 8.298], [6.348, 6.304, 9.172], [2.355, 3.273, 10.282], [-0.05, 1.598, 15.941], [2.168, 0.381, 9.188], [7.698, 5.417, 9.167], [10.402, 8.712, 12.343], [1.838, 4.596, 9.459], [1.809, 6.427, 16.29], [5.272, 8.215, 19.508], [3.587, 2.391, 17.656], [1.822, 0.042, 24.647], [1.824, 9.628, 20.985], [3.626, 5.466, 21.32], [3.571, 6.441, 25.078], [3.571, 9.248, 25.019], [7.07, 9.25, 25.027], [7.073, 1.191, 25.077], [3.572, 3.998, 25.024], [9.111, 1.923, 15.132], [0.446, 5.098, 17.197], [5.229, 5.635, 19.336], [8.811, 4.045, 23.071], [6.599, 6.933, 17.53], [8.82, 6.766, 23.263], [8.82, 0.044, 24.649], [5.32, 9.293, 23.066], [1.845, 0.507, 19.209], [8.607, 8.305, 19.212], [5.305, 9.58, 20.952], [0.029, 8.227, 21.357], [1.822, 5.292, 24.651], [0.016, 5.323, 21.1], [8.569, 5.54, 19.138], [8.81, 9.293, 23.065], [2.915, 4.717, 15.915], [7.069, 4.0, 25.032], [5.32, 4.044, 23.07], [5.322, 0.043, 24.651], [5.353, 0.526, 19.379], [5.321, 4.348, 20.988], [3.572, 8.183, 21.446], [3.571, 1.189, 25.077], [0.072, 2.629, 23.551], [0.048, 1.694, 19.668], [1.827, 4.343, 20.98], [1.819, 4.04, 23.069], [7.116, 8.156, 21.346], [3.573, 7.878, 23.548], [1.822, 1.514, 23.26], [5.322, 6.766, 23.266], [1.819, 9.289, 23.064], [3.597, 6.896, 19.76], [8.776, 4.334, 20.977], [0.069, 9.248, 25.017], [0.072, 6.441, 25.077], [5.487, 3.031, 19.398], [3.556, 0.212, 21.104], [0.072, 7.878, 23.547], [0.034, 0.207, 21.04], [7.071, 2.634, 23.554], [8.829, 9.482, 20.916], [7.073, 6.442, 25.08], [3.572, 2.629, 23.551], [0.028, 2.826, 21.388], [7.08, 1.632, 19.774], [0.073, 1.189, 25.076], [8.82, 5.295, 24.654], [5.324, 1.516, 23.265], [7.048, 5.471, 21.144], [6.962, 6.919, 19.578], [5.322, 5.294, 24.655], [8.822, 1.517, 23.263], [0.07, 3.999, 25.022], [5.282, 3.076, 15.036], [3.65, 1.729, 19.618], [3.589, 2.915, 21.299], [1.821, 6.763, 23.262], [1.684, 3.018, 19.418], [7.071, 7.883, 23.551], [4.963, 9.141, 16.58], [7.105, 2.321, 11.553], [7.47, 3.148, 14.813], [9.21, 6.413, 12.613], [7.078, 2.875, 21.411], [2.517, 8.16, 15.247], [5.1, 4.285, 17.213], [2.069, 8.392, 19.442], [7.282, 3.594, 16.867], [9.127, 2.104, 11.538], [8.824, 0.404, 19.111], [6.736, 6.248, 13.202], [2.512, 9.398, 17.37], [0.116, 6.857, 19.308], [3.387, 3.146, 13.935], [3.06, 8.904, 12.67], [0.187, 0.026, 16.342], [9.071, 4.213, 17.531], [1.803, 3.374, 17.228], [2.06, 5.596, 19.429], [0.478, 7.941, 17.152], [4.797, 9.412, 14.301], [1.366, 2.238, 15.392], [7.568, 9.139, 16.339], [1.36, 8.214, 13.595], [0.69, 6.254, 14.344], [9.266, 9.372, 17.379], [6.001, 7.45, 15.024], [7.14, 0.201, 21.158], [3.181, 7.016, 17.585]]}, "run_times": ["melt and quench of 2 cells with the learned potential PET-MAD, 64 runs (174 atoms): 2,218 to 4,965 s each on 4 vCPUs (AMD EPYC, Intel Xeon).", "r²SCAN relaxation, 128 runs (174 atoms): 149 to 1,180 s each on 16 vCPUs (AMD EPYC, Intel Xeon).", "HSE06 single point, 4 runs (174 atoms): 470 to 795 s each on 16 vCPUs (AMD EPYC, Intel Xeon)."]}